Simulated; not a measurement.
{"formula": "C27H24FeN2", "space_group": "P1", "property": "relaxed structure and formation energy", "method": {"name": "r²SCAN+rVV10", "program": "dft", "known_error": "On molecular and organic crystals with hydrogen in our tests, none with a Hubbard U, it put 14 formation energies 0.1 eV per atom below their measured enthalpies, and made volumes 5% too small, on average. Its competing phases and elements may have used any of our builds. Put on one zero, their energies agreed within 0.13 meV per atom in nine of ten, but about one magnetic run in fifty ended in another state."}, "notes": ["The hull is built from a list of measured and predicted phases of these elements, in the same method. Most of those were relaxed by a learned potential and then loosely by DFT, which in a few left the potential's cell as it was.", "In our tests the cohesive energies of 22 transition metals missed by 0.4 eV per atom on average, and a compound carries its elements' errors in proportion.", "The formation energy leaves out zero-point energy, which matters with so much hydrogen.", "The cohesive energy is relative to free atoms, and not to free molecules.", "An organic compound can lie far above the hull and still keep, since its bonds change only over high barriers.", "The groups are judged by their atoms' distances, and leave out bonds to metals.", "A label such as N1 counts that element's sites, in the structure's order.", "Our list of phases has no other structure of this formula, so none was compared.", "In a crystal of molecules, the gap in r²SCAN+rVV10 was typically 35 to 45% narrower than by G₀W₀ in our tests."], "structure": {"cell": {"a": 7.163, "b": 8.638, "c": 9.72, "alpha": 115.19, "beta": 112.27, "gamma": 91.06}, "sites": [["N", "1a", 0.0134, 0.0025, 0.0048], ["N", "1a", 0.4555, 0.7416, 0.9306], ["H", "1a", 0.0048, 0.6631, 0.2765], ["H", "1a", 0.0451, 0.2564, 0.6192], ["H", "1a", 0.1423, 0.9981, 0.2312], ["H", "1a", 0.0866, 0.3698, 0.1671], ["H", "1a", 0.1381, 0.2186, 0.8984], ["H", "1a", 0.1423, 0.6353, 0.7813], ["H", "1a", 0.2261, 0.8342, 0.7901], ["H", "1a", 0.3113, 0.5841, 0.9898], ["H", "1a", 0.2867, 0.6371, 0.6687], ["H", "1a", 0.2869, 0.9294, 0.4661], ["H", "1a", 0.3381, 0.1877, 0.1459], ["H", "1a", 0.3518, 0.2502, 0.5089], ["H", "1a", 0.3713, 0.1579, 0.7481], ["H", "1a", 0.398, 0.8066, 0.1453], ["H", "1a", 0.5128, 0.8516, 0.7292], ["H", "1a", 0.5758, 0.6673, 0.1211], ["H", "1a", 0.7038, 0.1597, 0.2202], ["H", "1a", 0.6956, 0.4907, 0.638], ["H", "1a", 0.7242, 0.3431, 0.022], ["H", "1a", 0.6882, 0.0262, 0.3783], ["H", "1a", 0.8284, 0.8519, 0.2059], ["H", "1a", 0.9097, 0.7156, 0.527], ["H", "1a", 0.927, 0.5493, 0.9549], ["H", "1a", 0.9866, 0.4231, 0.4129], ["Fe", "1a", 0.7294, 0.2065, 0.7067], ["C", "1a", 0.0085, 0.1421, 0.7778], ["C", "1a", 0.1641, 0.6503, 0.3107], ["C", "1a", 0.2084, 0.4873, 0.2501], ["C", "1a", 0.2687, 0.7111, 0.7848], ["C", "1a", 0.3239, 0.8014, 0.4182], ["C", "1a", 0.4157, 0.4688, 0.2946], ["C", "1a", 0.4351, 0.6996, 0.054], ["C", "1a", 0.4645, 0.3022, 0.2303], ["C", "1a", 0.4725, 0.3037, 0.6354], ["C", "1a", 0.4826, 0.2553, 0.7613], ["C", "1a", 0.5285, 0.7901, 0.4656], ["C", "1a", 0.5787, 0.6218, 0.4039], ["C", "1a", 0.6362, 0.8295, 0.959], ["C", "1a", 0.6488, 0.8775, 0.8409], ["C", "1a", 0.6667, 0.287, 0.2723], ["C", "1a", 0.6548, 0.4317, 0.7036], ["C", "1a", 0.6706, 0.3541, 0.9071], ["C", "1a", 0.7001, 0.9457, 0.5706], ["C", "1a", 0.7772, 0.4624, 0.8712], ["C", "1a", 0.7851, 0.6006, 0.4449], ["C", "1a", 0.7703, 0.041, 0.5033], ["C", "1a", 0.8217, 0.8779, 0.105], ["C", "1a", 0.8276, 0.4369, 0.3811], ["C", "1a", 0.8364, 0.9599, 0.8668], ["C", "1a", 0.8494, 0.0092, 0.743], ["C", "1a", 0.9592, 0.1616, 0.6304], ["C", "1a", 0.9992, 0.9616, 0.1191]], "relaxed_in": "r²SCAN+rVV10", "before_relaxation": {"source": "a measured one from the Crystallography Open Database", "space_group": "P1", "cell": {"a": 7.297, "b": 8.677, "c": 9.831, "alpha": 114.43, "beta": 111.24, "gamma": 92.71}, "sites": [["N", "1a", 0, 0, 0], ["N", "1a", 0.444, 0.7423, 0.9265], ["H", "1a", 0.0396, 0.6716, 0.2875], ["H", "1a", 0.0543, 0.2526, 0.6308], ["H", "1a", 0.0976, 0.9862, 0.2084], ["H", "1a", 0.1023, 0.3977, 0.1834], ["H", "1a", 0.1265, 0.2112, 0.8914], ["H", "1a", 0.1538, 0.6261, 0.7718], ["H", "1a", 0.222, 0.8151, 0.7918], ["H", "1a", 0.2887, 0.6167, 0.9966], ["H", "1a", 0.2898, 0.6532, 0.6836], ["H", "1a", 0.3096, 0.9201, 0.4635], ["H", "1a", 0.3459, 0.208, 0.1581], ["H", "1a", 0.3767, 0.2527, 0.5248], ["H", "1a", 0.3862, 0.1626, 0.749], ["H", "1a", 0.4326, 0.8004, 0.1426], ["H", "1a", 0.5269, 0.8499, 0.7397], ["H", "1a", 0.5276, 0.6365, 0.0798], ["H", "1a", 0.6751, 0.1785, 0.2213], ["H", "1a", 0.6987, 0.4885, 0.6473], ["H", "1a", 0.719, 0.3457, 0.0098], ["H", "1a", 0.7213, 0.0345, 0.3983], ["H", "1a", 0.8012, 0.8474, 0.1805], ["H", "1a", 0.8892, 0.6984, 0.5125], ["H", "1a", 0.9108, 0.547, 0.9454], ["H", "1a", 0.9475, 0.4238, 0.4005], ["Fe", "1a", 0.7365, 0.2077, 0.7092], ["C", "1a", 0.0085, 0.1434, 0.7822], ["C", "1a", 0.175, 0.6588, 0.3161], ["C", "1a", 0.2121, 0.4969, 0.2545], ["C", "1a", 0.2627, 0.7062, 0.7817], ["C", "1a", 0.3376, 0.8081, 0.4226], ["C", "1a", 0.4141, 0.4757, 0.296], ["C", "1a", 0.4214, 0.6951, 0.0461], ["C", "1a", 0.4546, 0.308, 0.2293], ["C", "1a", 0.4861, 0.3016, 0.6388], ["C", "1a", 0.4913, 0.2517, 0.7613], ["C", "1a", 0.5354, 0.7934, 0.4677], ["C", "1a", 0.5772, 0.6257, 0.4035], ["C", "1a", 0.6235, 0.8267, 0.9529], ["C", "1a", 0.6426, 0.8747, 0.8371], ["C", "1a", 0.6492, 0.2906, 0.2673], ["C", "1a", 0.6615, 0.4301, 0.7057], ["C", "1a", 0.6729, 0.3516, 0.9035], ["C", "1a", 0.7087, 0.9476, 0.5734], ["C", "1a", 0.7777, 0.4618, 0.8682], ["C", "1a", 0.7778, 0.6006, 0.4406], ["C", "1a", 0.7869, 0.0463, 0.5119], ["C", "1a", 0.8027, 0.8733, 0.0959], ["C", "1a", 0.8127, 0.4378, 0.3743], ["C", "1a", 0.8287, 0.9575, 0.8644], ["C", "1a", 0.8489, 0.0098, 0.7436], ["C", "1a", 0.9689, 0.1663, 0.6392], ["C", "1a", 0.9796, 0.9567, 0.111]]}}, "values": {"formation_energy_eV_per_atom": 0.011, "energy_above_hull_meV_per_atom": 173, "cohesive_energy_eV_per_atom": 5.15, "band_gap_eV": 2.27, "gap_is_direct": false, "least_direct_gap_eV": 2.31, "density_g_per_cm3": 1.46, "volume_Å3_per_atom": 9.11, "magnetic_order": "none", "covalent_groups_of_non_metals_per_formula_unit": {"C22H19N2": 1, "C5H5": 1}, "dimensions_of_bonding": 0, "is_polar": true, "nearest_neighbours_Å": {"H–C": 1.08, "N–C": 1.34, "C–C": 1.37, "Fe–C": 2.02}, "neighbours": {"N1": "2 C at 1.34 and 1.35 Å (116° apart)", "N2": "3 C (1 at 1.36 and 2 at 1.45 Å)", "H1, H2, H3, H4, H5, H6, H7, H8, H9, H10, H11, H12, H13, H14, H15, H16, H17, H18, H19, H20, H21, H22, H23 and H24": "1 C at 1.08 to 1.10 Å", "Fe": "10 C (1 at 2.02, 7 at 2.03 and 2 at 2.04 Å)", "C1, C9, C10, C16, C17, C19, C21 and C26": "1 H at 1.08 Å, 2 C at 1.42 to 1.44 Å (C–C–C 108 to 109°) and 1 Fe at 2.02 to 2.04 Å", "C2, C3, C5, C8, C14, C15, C20, C22 and C23": "1 H at 1.08 to 1.09 Å and 2 C at 1.37 to 1.42 Å (C–C–C 119 to 121°)", "C4 and C7": "3 H at 1.09 to 1.10 Å and 1 N at 1.45 Å", "C6, C11 and C12": "3 C at 1.38 to 1.48 Å", "C13 and C24": "1 N at 1.35 to 1.36 Å and 2 C at 1.39 to 1.47 Å", "C18 and C25": "3 C at 1.43 to 1.48 Å and 1 Fe at 2.03 Å", "C27": "1 H at 1.09 Å, 1 N at 1.34 Å and 1 C at 1.38 Å (N–C–C 126°)"}, "lowest_mixture_of_other_formulas": [{"formula": "CH4", "space_group": "I-43m", "share_of_atoms": 0.425, "formation_energy_eV_per_atom": -0.258, "structure_is_from": "the Materials Project"}, {"formula": "C", "share_of_atoms": 0.415}, {"formula": "NH3", "space_group": "P2_13", "share_of_atoms": 0.139, "formation_energy_eV_per_atom": -0.365, "structure_is_from": "the Materials Project"}, {"formula": "Fe8N", "space_group": "I4/mmm", "share_of_atoms": 0.021, "formation_energy_eV_per_atom": -0.074, "structure_is_from": "the Materials Project"}], "energy_above_that_mixture_meV_per_atom": 173}, "measured": ["Measured at 120 K: a = 7.297 Å, b = 8.677 Å, c = 9.831 Å, α = 114.43°, β = 111.24° and γ = 92.71° (Journal of Organic Chemistry, 2005; COD 4020412). The relaxed volume is 4.3% smaller. In the measured cell, the relaxed fractional coordinates put every atom but H within 0.13 Å of its measured place, and every H within 0.39 Å. A measured place of H is often rough, above all where it was found with X-rays, which hardly see H and put it too near the atom that it is bonded to."], "notes_on_the_results": {"notes": ["DFT reaches this structure both by itself and after a learned potential has taken the relaxation's first steps. No distortion of lower symmetry was looked for, except any that an order of spins or orbitals brings, so the crystal may be unstable against one.", "The strongest bonds, judged by their lengths, form separate FeC₂₇N₂H₂₄ groups, and the shortest contact between those is H–H at 2.26 Å. Between atoms other than H it is C–C at 3.20 Å.", "The formation energy is relative to N₂ molecules, H₂ molecules, ferromagnetic bcc Fe and graphite.", "No moments survive from a start with parallel spins.", "The band gap is indirect, from Γ to the zone-boundary point k = (0.5, 0.5, −0.5). The least direct gap lies at the zone-boundary point k = (0.5, 0, 0). Here k is in the reciprocal axes of the conventional cell."]}, "run_times": {"relaxation_and_ground_state": ["The learned potential PET-OMat, first guess at the structure, which DFT may not use (54 atoms): 50 s on 4 vCPUs (AMD EPYC).", "r²SCAN+rVV10 single point, 2 runs (54 atoms, spin-polarised): 22 s (24 k-points) and 31 s (3×3×3 k-mesh) on 16 vCPUs (AMD EPYC).", "r²SCAN+rVV10 relaxation, 4 runs (54 atoms): from 19 s (24 k-points, 2 steps) to 78 s (3×3×3 k-mesh, 17 steps) on 16 vCPUs (AMD EPYC), summing to 2.9 min.", "r²SCAN+rVV10 single point with band energies, 2 runs (54 atoms, 24 k-points): 35 s (bands at 52 k-points) and 52 s (bands at 106 k-points) on 16 vCPUs (AMD EPYC).", "Together these used 87 vCPU-minutes."]}}